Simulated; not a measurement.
{"formula": "TlI3", "space_group": "R-3m", "property": "band gap", "method": {"name": "HSE06, without phonons or spin–orbit coupling, but for the values that name the coupling", "program": "dft", "known_error": "In our tests on ten halides of Tl or Pb, HSE06 without spin–orbit coupling missed the measured gap by 0.3 eV on average, either way."}, "notes": ["HSE06's band edges were sought on its k-mesh, at points where the ground state's bands lie at or near their edges, and where its own levels pointed to a narrower gap. So a place that symmetry doesn't fix is usually taken from those bands, and is only rough.", "The change that spin–orbit coupling makes to the gap is from HSE06 made self-consistent with it.", "Coordinates of k are in the reciprocal axes of the conventional cell."], "caution": "The crystal's structure or ground state is in some doubt; see the notes after the results.", "values": {"band_gap_eV": 1.34, "gap_type": "indirect", "valence_top_at": "near k = (0.1, 0.1, 0)", "conduction_bottom_at": "zone-boundary point k = (0, 0.5, 1)", "least_direct_gap_eV": 1.91, "least_direct_gap_at": "near k = (0.16, 0.42, 1)", "band_gap_with_spin_orbit_eV": 1.18, "least_direct_gap_with_spin_orbit_eV": 1.81}, "structure": {"cell": {"a": 4.698, "c": 29.965}, "sites": [["Tl", "3a", 0, 0, 0], ["I", "3b", 0, 0, 0.5], ["I", "6c", 0, 0, 0.4027]], "relaxed_in": "r²SCAN+rVV10", "starting_structure": "a calculated one from the Open Quantum Materials Database"}, "ground_state": {"method": "r²SCAN+rVV10", "program": "dft", "energy_above_hull_meV_per_atom": 112, "band_gap_eV": 0.93, "band_gap_with_spin_orbit_eV": 0.72, "magnetic_order": "none"}, "notes_on_the_results": {"notes": ["The remaining notes are on the crystal's structure and ground state.", "The crystal's relaxation moved far from the starting structure.", "The crystal lies 112 meV per atom above another structure of this formula, one from the Materials Project in space group Pnma."]}, "run_times": {"this_property": ["HSE06 single point with band energies, 2 runs (4 atoms): 16 s (25 k-points, bands at 4 k-points) and 27 s (100 k-points, bands at 3 k-points) on 16 vCPUs (Intel Xeon).", "HSE06+SOC single point with band energies (4 atoms, 25 k-points, bands at 4 k-points): 78 s on 16 vCPUs (Intel Xeon).", "Together these used 32 vCPU-minutes."]}}